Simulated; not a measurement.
{"formula": "RbSbH2Cl8", "space_group": "P-1", "property": "orbital make-up of the electronic states", "method": {"name": "r²SCAN+rVV10, with Löwdin's projections of the states", "program": "our DFT code", "known_error": "In our tests on 61 crystals, our DFT code and VASP agreed within 0.05 eV on a centre and 1 point on a share nine times in ten, but another choice of orbitals often changes a share by 10 to 60% of itself, and typically moves a centre by 0.1 eV, or by 0.3 for an early metal's d and 0.7 for a metal's p."}, "notes": ["Our DFT code projects the states on free atoms' orbitals, made orthogonal by Löwdin's method, and our own script averages over energy, so counts and shares are approximate.", "A shell's centre is the mean energy of the middle 80% of its filled states, over all its element's atoms, and its marks are the means around their 10% and 90% points. Its count includes its share of the bonds, so a formally empty shell has one too.", "Energies are from the valence-band top, and states are counted down to −12 eV, or −17 for Rb 4p, Sb 5s, Sb 5p and Cl 3p. A shell may have gaps between its marks, so its centre is a mean and needn't be a level. Weight in a distant band can pull a mark far out, and the centre too.", "The shares of the highest filled and the lowest empty state are means over any states that are degenerate with them. Those within 0.3 eV can differ, since a flatter band nearby can outweigh that state.", "The rest of the states lies in shells that aren't named, such as most elements' outer s, or in no orbital, as between the atoms. Most metals' empty p shells aren't projected on, so their neighbours' counts and shares take in part of that weight.", "These states are calculated without spin–orbit coupling, which would split Rb 4p and Sb 5p.", "The remaining notes are on the crystal's structure and ground state.", "The gap of a halide in r²SCAN+rVV10 is typically 25 to 35% too narrow, by our tests."], "caution": "The crystal's structure or ground state is in some doubt; see the notes after the results.", "structure": {"cell": {"a": 6.144, "b": 6.212, "c": 8.971, "alpha": 76.86, "beta": 77.47, "gamma": 77.49}, "sites": [["Rb", "1a", 0, 0, 0], ["Sb", "1b", 0, 0, 0.5], ["H", "2i", 0.4727, 0.7058, 0.2685], ["Cl", "2i", 0.1711, 0.2101, 0.26], ["Cl", "2i", 0.0816, 0.2495, 0.6389], ["Cl", "2i", 0.3557, 0.7621, 0.5244], ["Cl", "2i", 0.5316, 0.6918, 0.1221]], "relaxed_in": "r²SCAN+rVV10", "starting_structure": "a calculated one from the Alexandria database"}, "values": {"filled_shells": {"Rb 4p": {"electrons_per_atom": 6.0, "centre_eV": -8.77, "lower_mark_eV": -8.8, "upper_mark_eV": -8.7}, "Sb 5s": {"electrons_per_atom": 1.3, "centre_eV": -10.15, "lower_mark_eV": -15.4, "upper_mark_eV": -7.8}, "Sb 5p": {"electrons_per_atom": 2.2, "centre_eV": null, "lower_mark_eV": null, "upper_mark_eV": -3.9}, "H 1s": {"electrons_per_atom": 0.4, "centre_eV": -5.04, "lower_mark_eV": -5.2, "upper_mark_eV": -4.7}, "Cl 3p": {"electrons_per_atom": 5.4, "centre_eV": -1.56, "lower_mark_eV": -4.4, "upper_mark_eV": -0.4}}, "shares_within_0.3_eV_of_the_valence_band_top_percent": {"Cl 3p": 99}, "shares_within_0.3_eV_of_the_conduction_band_bottom_percent": {"Cl 3p": 62, "Sb 5s": 33, "the rest": 4}, "shares_of_the_highest_filled_state_percent": {"Cl 3p": 100}, "shares_of_the_lowest_empty_state_percent": {"Cl 3p": 58, "Sb 5s": 33, "the rest": 9}}, "ground_state": {"method": "r²SCAN+rVV10", "program": "our DFT code", "energy_above_hull_meV_per_atom": 32, "magnetic_order": "none"}, "notes_on_the_results": {"notes": ["Part of Sb 5p lies far down, among the s bands, which pull its lower mark down to −14.2 eV, and can pull its centre too, which comes out at −7.10 eV, so neither is given as a value.", "The highest energy at which Rb 4p holds most of the states is −8.69 eV, and the next band begins 0.60 eV above that.", "The remaining notes are on the crystal's structure and ground state.", "The crystal's relaxation moved far from the starting structure."]}, "run_times": {"this_property": ["Our DFT code, r²SCAN+rVV10 single point with density of states (12 atoms, 75 k-points, 700-point k-mesh for the density of states): 54 s on 16 vCPUs (Intel Xeon)."]}}